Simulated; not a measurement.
{"formula": "Na2B4O7", "space_group": "P-1", "property": "relaxed structure and ground state", "method": {"name": "vdW-DF-cx", "program": "VASP 6.6.1", "in_general": "The crystal is relaxed with density functional theory in VASP, a plane-wave PAW code, using vdW-DF-cx, a nonlocal van der Waals functional, with spin. DFT starts from a learned potential's guess (PET-MAD or PET-OMat) where that lies near the starting structure, and from the starting structure too where the guess goes far. A few collinear magnetic orders are tried wherever a moment survives, and the relaxation keeps the starting symmetry unless such an order lowers it. All this is at 0 K, for perfectly ordered crystals, without zero-point energy, spin–orbit coupling or a Hubbard U. VASP gives the energies, forces and stresses, and our own optimiser moves the atoms and the cell, with the stress corrected for the finite cutoff."}, "values": {"volume_Å3_per_atom": 11.39, "density_g_per_cm3": 2.26, "formation_energy_eV_per_atom": -2.415, "band_gap_eV": 4.71, "least_direct_gap_eV": 4.76, "magnetic_order": "none"}, "structure": {"cell": {"a": 6.552, "b": 8.616, "c": 10.549, "alpha": 93.48, "beta": 94.78, "gamma": 90.73}, "sites": [["Na", "2i", 0.0253, 0.0355, 0.2668], ["Na", "2i", 0.0603, 0.5785, 0.645], ["Na", "2i", 0.3235, 0.1602, 0.4813], ["Na", "2i", 0.3893, 0.3739, 0.8857], ["B", "2i", 0.1091, 0.3212, 0.0768], ["B", "2i", 0.1557, 0.7373, 0.0928], ["B", "2i", 0.1751, 0.7787, 0.4763], ["B", "2i", 0.251, 0.742, 0.8707], ["B", "2i", 0.3466, 0.5533, 0.3692], ["B", "2i", 0.3849, 0.8119, 0.3007], ["B", "2i", 0.429, 0.3206, 0.2286], ["B", "2i", 0.4503, 0.951, 0.7844], ["O", "2i", 0.0301, 0.8217, 0.549], ["O", "2i", 0.027, 0.7102, 0.837], ["O", "2i", 0.0495, 0.3051, 0.9456], ["O", "2i", 0.1908, 0.7973, 0.2155], ["O", "2i", 0.1975, 0.6119, 0.4463], ["O", "2i", 0.2861, 0.9071, 0.8473], ["O", "2i", 0.303, 0.7198, 0.0092], ["O", "2i", 0.3065, 0.3667, 0.1107], ["O", "2i", 0.3187, 0.8759, 0.4251], ["O", "2i", 0.3509, 0.3963, 0.3463], ["O", "2i", 0.3594, 0.6381, 0.7869], ["O", "2i", 0.3972, 0.1507, 0.2457], ["O", "2i", 0.4506, 0.1009, 0.746], ["O", "2i", 0.4721, 0.6545, 0.3159]], "relaxed_in": "vdW-DF-cx", "starting_structure": "a measured one from the Crystallography Open Database", "before_relaxation": {"space_group": "P-1", "cell": {"a": 6.549, "b": 8.626, "c": 10.491, "alpha": 93.25, "beta": 94.87, "gamma": 90.84}, "sites": [["Na", "2i", 0.0229, 0.0362, 0.2725], ["Na", "2i", 0.0608, 0.5781, 0.6437], ["Na", "2i", 0.3247, 0.1606, 0.4823], ["Na", "2i", 0.3898, 0.367, 0.8875], ["B", "2i", 0.1079, 0.3192, 0.0778], ["B", "2i", 0.1555, 0.7444, 0.0909], ["B", "2i", 0.1715, 0.7778, 0.4741], ["B", "2i", 0.2507, 0.7399, 0.8685], ["B", "2i", 0.3445, 0.556, 0.3666], ["B", "2i", 0.3817, 0.8155, 0.2994], ["B", "2i", 0.4291, 0.3227, 0.2288], ["B", "2i", 0.4489, 0.9466, 0.7797], ["O", "2i", 0.0253, 0.8189, 0.5449], ["O", "2i", 0.0281, 0.7053, 0.8351], ["O", "2i", 0.049, 0.2966, 0.9473], ["O", "2i", 0.1913, 0.8067, 0.2124], ["O", "2i", 0.1965, 0.6127, 0.4443], ["O", "2i", 0.284, 0.9026, 0.8408], ["O", "2i", 0.3016, 0.7226, 0.008], ["O", "2i", 0.3049, 0.3636, 0.1101], ["O", "2i", 0.3144, 0.8756, 0.4243], ["O", "2i", 0.3513, 0.4007, 0.345], ["O", "2i", 0.3607, 0.6348, 0.7879], ["O", "2i", 0.4005, 0.1544, 0.2497], ["O", "2i", 0.4516, 0.096, 0.7425], ["O", "2i", 0.4653, 0.6584, 0.3116]]}}, "measured": ["Measured at 298 K: a = 6.549 Å, b = 8.626 Å, c = 10.491 Å, α = 93.25°, β = 94.87° and γ = 90.84° (Nishiyasu and Kyono, Journal of Mineralogical and Petrological Sciences, 2023; COD 1570775). The relaxed volume is 0.5% larger. In the measured cell, the relaxed fractional coordinates put every atom within 0.09 Å of its measured place."], "notes_on_the_results": {"notes": ["Relaxed Na₂B₄O₇: space group P-1, 52 atoms in the primitive cell, 11.39 Å³ per atom, 2.26 g/cm³", "Neighbours: Na1 has 6 O at 2.29 to 2.86 Å [1 more O at 3.31 Å]. Na2 has 6 O at 2.29 to 2.71 Å. Na3 has 7 O at 2.32 to 2.92 Å. Na4 has 7 O at 2.38 to 2.97 Å [1 more O at 3.26 Å]. B1, B2, B3, B5 and B8 have 3 O at 1.31 to 1.46 Å. B4, B6 and B7 have 4 O at 1.44 to 1.50 Å. O1 has 1 B at 1.31 Å and 3 Na (1 at 2.29, 1 at 2.32 and 1 at 2.39 Å). O2, O5 and O11 have 2 B at 1.36 to 1.50 Å (117 to 124° apart) and 2 Na at 2.29 to 2.56 Å. O3, O4, O6 and O7 have 2 B at 1.36 to 1.50 Å (118 to 130° apart) and 1 Na at 2.36 to 2.44 Å. O8 and O14 have 2 B at 1.36 to 1.50 Å (114 to 124° apart) and 2 Na (1 at 2.38 to 2.48 and 1 at 2.82 to 2.97 Å). O9 has 2 B at 1.41 and 1.49 Å (113° apart) and 3 Na (1 at 2.48, 1 at 2.50 and 1 at 2.86 Å). O10, O12 and O13 have 2 B at 1.36 to 1.50 Å (119 to 129° apart) and 2 Na at 2.57 to 2.92 Å. The shortest Na–B distance is 2.70 Å and Na–Na 3.00 Å.", "Formation energy: −2.415 eV per atom, from bcc Na (space group Im-3m), α-rhombohedral B (space group R-3m) and O₂ molecules.", "Magnetism: no moments survive from a start with parallel spins.", "Band gap (vdW-DF-cx): 4.71 eV, indirect, from the zone-boundary point k = (0, 0.5, −0.5) to Γ. The least direct gap is 4.76 eV, at Γ. Here k is in the reciprocal axes of the conventional cell."]}, "run_times": {"this_calculation": ["The learned potential PET-MAD, first guess at the structure, which DFT may not use (52 atoms): 20 s on 4 vCPUs (Intel Xeon).", "VASP, vdW-DF-cx single point, 2 runs (52 atoms): 3.2 min (12 k-points, spin-polarised, light settings) and 5.3 min (40 k-points) on 32 vCPUs.", "The learned potential PET-OMat, finite-difference Hessian to precondition DFT's relaxation (52 atoms): 39 s on 4 vCPUs (AMD EPYC).", "VASP, vdW-DF-cx relaxation (52 atoms, 12 k-points, 5 steps): 10 min on 32 vCPUs (Intel Xeon).", "VASP, vdW-DF-cx single point with band energies (52 atoms, 18 k-points, bands at 109 k-points): 16 min on 32 vCPUs (AMD EPYC).", "Together these used 19 vCPU-hours."]}}